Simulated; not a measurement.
{"formula": "Na2MnTi2Te6", "space_group": "C2/m", "property": "relaxed structure and formation energy", "method": {"name": "r²SCAN+rVV10", "program": "dft"}, "notes": ["A learned potential took the relaxation's first steps, and DFT finished it. No distortion of lower symmetry was looked for, except any that an order of spins or orbitals brings, so the crystal may be unstable against one.", "The values with spin–orbit coupling rest on a further run, with no atom moved and the spins started along c. All the others leave it out.", "The hull is built from a list of measured and predicted phases of these elements, in the same method. Most of those were relaxed by a learned potential and then loosely by DFT, which in a few left the potential's cell as it was.", "In our tests the cohesive energies of 22 transition metals missed by 0.4 eV per atom on average, and a compound carries its elements' errors in proportion.", "A label such as Te1 counts that element's sites, in the structure's order.", "The formation energy is relative to bcc Na, antiferromagnetic δ-Mn (lower in r²SCAN+rVV10 than its usual form), ω-Ti (lower in r²SCAN+rVV10 than its usual form) and trigonal Te.", "Our list of phases has no other structure of this formula, so none was compared.", "r²SCAN+rVV10 can give a metal moments that are too large, or that the real one lacks, and can choose the wrong order."], "caution": "Some of these results are doubtful; see the notes after them.", "values": {"formation_energy_eV_per_atom": -0.83, "energy_above_hull_meV_per_atom": 46, "cohesive_energy_eV_per_atom": 3.61, "band_gap_eV": 0.0, "states_at_fermi_level_per_eV_per_atom": 0.18, "unenhanced_sommerfeld_coefficient_mJ_per_K2_per_mol_of_atoms": 0.42, "density_g_per_cm3": 5.13, "volume_Å3_per_atom": 28.34, "magnetic_order": "ferromagnetic", "kind_of_order_is_decided_in_this_method": false, "net_moment_μB_per_formula_unit": 5.03, "formation_energy_with_spin_orbit_eV_per_atom": -0.825, "band_gap_with_spin_orbit_eV": 0.0, "states_at_fermi_level_with_spin_orbit_per_eV_per_atom": 0.27, "dimensions_of_bonding": 3, "is_polar": false, "nearest_neighbours_Å": {"Ti–Te": 2.77, "Mn–Te": 2.81, "Na–Te": 3.15}, "neighbours": {"Na": "6 Te (2 at 3.15, 2 at 3.16 and 2 at 3.17 Å) [NaTe₆ octahedron, angles 77 to 105°]", "Mn": "6 Te (2 at 2.81 and 4 at 2.87 Å) [MnTe₆ octahedron]", "Ti": "6 Te (2 at 2.77, 2 at 2.78 and 2 at 2.82 Å) [TiTe₆ octahedron, angles 83 to 93°]", "Te1": "1 Mn at 2.81 Å, 2 Ti at 2.82 Å and 2 Na at 3.15 Å", "Te2": "2 Ti at 2.77 and 2.78 Å, 1 Mn at 2.87 Å and 2 Na at 3.16 and 3.17 Å"}, "shortest_distances_of_other_pairs_Å": {"Na–Na": 3.85, "Ti–Ti": 3.91, "Mn–Ti": 3.97}, "lowest_mixture_of_other_formulas": [{"formula": "TiTe2", "space_group": "P-3m1", "share_of_atoms": 0.545, "formation_energy_eV_per_atom": -0.83, "structure_is_from": "the Materials Project"}, {"formula": "Na2MnTe2", "space_group": "Ibam", "share_of_atoms": 0.455, "formation_energy_eV_per_atom": -0.93, "structure_is_by_analogy": true}], "energy_above_that_mixture_meV_per_atom": 46}, "structure": {"cell": {"a": 6.869, "b": 12.155, "c": 7.834, "beta": 107.58}, "sites": [["Na", "4g", 0, 0.1584, 0], ["Mn", "2c", 0, 0, 0.5], ["Ti", "4h", 0, 0.3266, 0.5], ["Te", "4i", 0.2719, 0, 0.2937], ["Te", "8j", 0.2462, 0.1689, 0.7174]], "relaxed_in": "r²SCAN+rVV10", "before_relaxation": {"source": "a calculated one from the Alexandria database", "space_group": "C2/m", "cell": {"a": 6.84, "b": 12.11, "c": 8.08, "beta": 107.22}, "sites": [["Na", "4g", 0, 0.1608, 0], ["Mn", "2c", 0, 0, 0.5], ["Ti", "4h", 0, 0.3272, 0.5], ["Te", "4i", 0.2655, 0, 0.2989], ["Te", "8j", 0.2411, 0.1654, 0.7108]]}}, "notes_on_the_results": {"notes": ["The states at the Fermi level are averaged over about 0.1 eV. Its bands overlap so little that this average may be what gives it most of them, so they and the Sommerfeld coefficient are only rough.", "Through its 6 Te, Na shares edges with 3 Na, 2 Mn and 4 Ti, and corners with 2 Mn and 4 Ti. Through its 6 Te, Mn shares edges with 4 Na and 6 Ti, and corners with 4 Na. Through its 6 Te, Ti shares edges with 4 Na, 3 Mn and 3 Ti, and corners with 4 Na.", "The magnetic order is undecided, since the lowest states are too close to rank with confidence.", "It has no gap, as the valence and conduction bands overlap, by at least 0.13 eV.", "With spin–orbit coupling it has no gap, as the valence and conduction bands, of both spins together, overlap by at least 0.27 eV. Without it there is none, as they overlap by at least 0.13 eV. The two overlaps come from different k-points, so a change in them needn't all be the coupling's.", "Its bands, in r²SCAN+rVV10, touch or overlap only slightly, and that functional can close a real gap."], "on_the_method": {"known_error": "On compounds with a large volume per atom in our tests, it missed measured formation enthalpies by 0.06 eV per atom and volumes by 1.7% on average. Its competing phases and elements may have used any of our builds. Put on one zero, their energies agreed within 0.13 meV per atom in nine of ten, but about one magnetic run in fifty ended in another state."}}, "run_times": {"relaxation_and_ground_state": ["The learned potential PET-OMat, first guess at the structure, which DFT may not use (11 atoms): 10 s on 4 vCPUs (AMD EPYC).", "r²SCAN+rVV10 single point (11 atoms, 40 k-points, spin-polarised): 21 s on 4 vCPUs (Intel Xeon).", "r²SCAN+rVV10 single point, 13 runs (spin-polarised): from 5 s (11 atoms, 100 k-points, light settings) to 38 s (22 atoms, 72 k-points, light settings) on 16 vCPUs, summing to 4.3 min.", "r²SCAN+rVV10 relaxation (11 atoms, 180 k-points, spin-polarised, 6 steps): 19 s on 16 vCPUs (AMD EPYC).", "r²SCAN+rVV10 single point with band energies, 4 runs (11 atoms, 294 k-points, spin-polarised): from 39 s (bands at 27 k-points) to 84 s (bands at 227 k-points) on 16 vCPUs (Intel Xeon), summing to 3.6 min.", "r²SCAN+rVV10 single point with density of states (11 atoms, 80 k-points, 640-point k-mesh for the density of states, spin-polarised): 44 s on 16 vCPUs (Intel Xeon).", "r²SCAN+rVV10+SOC single point with density of states (11 atoms, 80 k-points, 640-point k-mesh for the density of states): 45 s on 16 vCPUs (AMD EPYC).", "r²SCAN+rVV10+SOC single point with band energies (11 atoms, 80 k-points, bands at 14 k-points): 47 s on 16 vCPUs (Intel Xeon).", "Together these used 2.9 vCPU-hours."]}}